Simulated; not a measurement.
{"formula": "Ni4BP", "space_group": "P4/mmm", "property": "orbital make-up of the electronic states", "method": {"name": "r²SCAN, with Löwdin's projections of the states", "program": "our DFT code", "known_error": "In our tests on 61 crystals, our DFT code and VASP agreed within 0.05 eV on a centre and 1 point on a share nine times in ten, but another choice of orbitals often changes a share by 10 to 60% of itself, and typically moves a centre by 0.1 eV, or by 0.3 for an early metal's d and 0.7 for a metal's p."}, "notes": ["Our DFT code projects the states on free atoms' orbitals, made orthogonal by Löwdin's method, and our own script averages over energy, so counts and shares are approximate.", "A shell's centre is the mean energy of the middle 80% of its filled states, over all its element's atoms, and its marks are the means around their 10% and 90% points. Its count includes its share of the bonds, so a formally empty shell has one too.", "Energies are from the Fermi level, and states are counted down to −12 eV, or −17 for B 2p and P 3p. A shell may have gaps between its marks, so its centre is a mean and needn't be a level. Weight in a distant band can pull a mark far out, and the centre too.", "Densities of states are of both spins, and are converged to about 5%, except beside narrow peaks and in dips. Those at the Fermi level are averaged over about 0.1 eV, so beside a steep edge they take in its tail.", "The rest of the states lies in shells that aren't named, such as most elements' outer s, or in no orbital, as between the atoms. Most metals' empty p shells aren't projected on, so their neighbours' counts and shares take in part of that weight."], "values": {"filled_shells": {"Ni 3d": {"electrons_per_atom": 8.8, "centre_eV": -2.71, "lower_mark_eV": -4.9, "upper_mark_eV": -1.3}, "B 2p": {"electrons_per_atom": 2.8, "centre_eV": -4.63, "lower_mark_eV": -6.8, "upper_mark_eV": -2.0}, "P 3p": {"electrons_per_atom": 3.8, "centre_eV": -5.99, "lower_mark_eV": -7.4, "upper_mark_eV": -2.5}}, "states_at_the_fermi_level_per_eV_per_atom": 0.49, "mean_states_per_eV_per_atom_in_ranges_from_the_fermi_level": {"−1.5 to 0 eV": 0.59, "−0.3 to 0 eV": 0.45, "0 to 0.3 eV": 0.5, "0 to 1.5 eV": 0.5}, "shares_at_the_fermi_level_percent": {"Ni 3d": 69, "P 3p": 15, "B 2p": 7, "the rest": 9}, "states_at_the_fermi_level_per_eV_per_atom_of_its_element": {"Ni 3d": 0.51, "B 2p": 0.2, "P 3p": 0.45}}, "structure": {"cell": {"a": 3.5, "c": 5.144}, "sites": [["Ni", "4i", 0, 0.5, 0.2339], ["B", "1a", 0, 0, 0], ["P", "1d", 0.5, 0.5, 0.5]], "relaxed_in": "r²SCAN", "starting_structure": "a calculated one from the Alexandria database"}, "ground_state": {"method": "r²SCAN", "program": "our DFT code", "energy_above_hull_meV_per_atom": 58, "magnetic_order": "none"}, "notes_on_the_results": {"notes": ["Within 1.5 eV of the Fermi level the density of states, per eV and atom and averaged over about 0.1 eV, is highest (2.10) at the lower end of that range. Within 1.5 eV of the Fermi level it is lowest (0.23) at −0.55 eV."]}, "run_times": {"this_property": ["Our DFT code, r²SCAN single point with density of states (6 atoms, 700 k-points, 4,693-point k-mesh for the density of states): 28 s on 4 vCPUs (AMD EPYC)."]}}